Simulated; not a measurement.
{"formula": "Ti4Sb3", "space_group": "I-43d", "property": "Bader charges", "method": {"name": "r²SCAN, with Bader's analysis of the density", "program": "our DFT code", "known_error": "In our tests on over 100 crystals, our DFT code's and VASP's mean charges of an element differed by 0.01 e in the median, and by about 0.3 e at most, in perchlorates, where our DFT code's match a calculation with all the electrons."}, "notes": ["A Bader charge is not an oxidation state: in a salt it's usually smaller, and in an alloy it also counts how the atoms share the space.", "Our own script averages the atoms' charges, and gives any maximum of the density on a bond between two like atoms of a non-metal or metalloid to those atoms.", "Electrons between the atoms, as in an electride, count as an atom's unless the density has a maximum there.", "The values leave out spin–orbit coupling."], "structure": {"cell": {"a": 8.19}, "sites": [["Ti", "16c", 0.082, 0.082, 0.082], ["Sb", "12a", 0.375, 0, 0.25]], "relaxed_in": "r²SCAN", "starting_structure": "a calculated one, made by putting other elements into a structure from the Materials Project or the Crystallography Open Database and relaxing it with the learned potential PET-OMat"}, "values": {"mean_charges_e": {"Ti": 1.1, "Sb": -1.46}, "mean_basin_volumes_Å3": {"Ti": 12.4, "Sb": 29.2}}, "ground_state": {"method": "r²SCAN", "program": "our DFT code", "energy_above_hull_meV_per_atom": 30, "magnetic_order": "none"}, "run_times": {"this_property": ["Our DFT code, r²SCAN single point with Bader charges (14 atoms, 7×7×7 k-mesh): 34 s on 4 vCPUs (AMD EPYC)."]}}